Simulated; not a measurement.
{"title": "On NiCl₂(10-14), one Ni atom takes 1 CH₃ in exchange for the surface's halide", "sort": "ligand exchange", "process": "A model of a step in thermal atomic layer etching. Materials and reagents are varied systematically, so this pair needn't be a known or workable etch.", "surface": "NiCl₂(10-14). The reacting atom is one of the top Ni atoms, chosen for its low coordination. It starts with 5 Cl as neighbours, of which no Cl is terminal.", "notation": "Each energy is that of its equation's right side less the left, so it's negative where energy is released. What isn't in square brackets is a gas.", "series": [{"series": "On chlorides, heavier halides and chlorinated surfaces, a metal atom takes 1 CH₃ in exchange for the surface's halide", "what_changes": "the surface", "here": "NiCl₂(10-14)"}, {"series": "On the (10-14) face of a dichloride of the CdCl₂ type, a metal atom takes 1 CH₃ in exchange for the surface's halide", "what_changes": "the compound", "here": "NiCl₂"}, {"series": "On NiCl₂(10-14), one Ni atom takes 1 of an anionic ligand in exchange for the surface's halide", "what_changes": "the ligand", "here": "CH₃"}, {"series": "On NiCl₂(10-14), one Ni atom takes one CH₃ after another", "what_changes": "their number", "here": 1}], "method": {"slab": "The slab was cut from the crystal, at r²SCAN+rVV10's lattice, as a stoichiometric and nonpolar one whose ending the learned potential PET-MAD chose. Both its sides were relaxed in r²SCAN+rVV10 before its lowest atoms were held. Its ions start in high spin, all parallel. The searches for lower electronic states keep that order, and no Hubbard U is used. For this record DFT relaxed all but the 18 held atoms of the slab's 72 (Ni₂₄Cl₄₈), in a periodic cell of 12.48 by 12.48 Å at 112° (1.44 nm²) that is 27.5 Å high.", "dft": "Plane-wave PAW DFT in our DFT code, with a cutoff of 570 eV (around which the plane waves fade out), the Γ point alone, Gaussian smearing of 0.02 eV and a dipole correction. Each gas is one molecule in a box, at the same cutoff. Structures were converged on r²SCAN+rVV10's own forces, to 0.03 eV/Å unless a doubt says otherwise, by our optimiser, in which a learned potential only chooses the next point. Each energy is then a single point with a search for lower electronic states, magnetic ones included. The values in HSE06-D3(BJ), rev-vdW-DF2, RPBE and ωB97M-V are such single points on r²SCAN+rVV10's structures, and not those methods' own minima or saddles. RPBE has no dispersion term, so can put a state that dispersion binds, as it does a large adsorbed molecule, far too high.", "search": "Each changed surface was searched with the potential PET-MAD-S 1.6, learned from r²SCAN without spin, with D3(BJ) added, in 288 to 480 relaxations from random starts, short hot dynamics, ligands placed anew and hops of anions. That potential was shown Mg in place of Ni, and Zn for the reacting atom, and in a second search Ni itself there, for low spin. The lowest forms were then annealed and ranked again by a second learned potential, for further starts. Only forms in which every ligand is whole and bonded to the reacting atom, and no other metal atom has moved by over 1.6 Å, were counted. Those counts include a deeper search, from new starts and with more moves of anions, for the surface without its Ni atom and 2 Cl. The vacancy was also searched without the limit on moves, which gained 0.1 eV at most. Molecules' shapes and spins were searched with the learned potential OrbMol-v2. DFT relaxed the lowest one or few of each, and its own lowest is given. A lower form may exist.", "crystal": "The bulk crystal is NiCl₂ in the space group R-3m, relaxed in r²SCAN+rVV10, with a 7×7×7 mesh of k-points. It starts as a ferromagnet, and its largest moment in μB ends at 1.7 in HSE06-D3(BJ), 1.5 in RPBE, 1.4 in rev-vdW-DF2, 1.6 in r²SCAN+rVV10 and 1.7 in ωB97M-V."}, "known_errors": ["This sort missed our check against the temperatures at which chlorosilanes and TiCl₄ begin to etch fluoride powders, which tests only an order. Over 17 cases, the energy of an atom's whole removal from one flat face in r²SCAN+rVV10 put 28 of 38 like pairs (74%) in the measured order, where the mark was 75% and chance gives 50%. Those cases rest on seven slabs, and no other ligand or sort of surface was tested.", "A search with twice the effort and another seed led DFT to a form of one of the changed surfaces over 0.1 eV lower in 11 of 46 repeated cases (by up to 1.33 eV). Those repeats were made without any deeper search. On halides, slabs with 1.5 to 2.1 times the atoms changed 12 cases' energies by 0.076 eV on average (2.1% of their mean size), and by at most 0.22. VASP, on the same structures and where it found the same total moments, changed 26 cases' energies by 0.035 eV on average (1.3% of their mean size), and by at most 0.18. A finer k-mesh changed 24 cases' energies by 0.007 eV on average (0.2% of their mean size), and by at most 0.08.", "With two or more ligands on the atom, one search alone can miss a far lower form. ", "Molecules and crystals passed our check of the changes between like cases, against measured or tabulated enthalpies, which include the vibrations that these energies lack. r²SCAN+rVV10's mean errors, with their shares of the enthalpies' mean size, were 0.17 eV (5%) for 19 sublimations of halides, 0.10 eV (9%) for 13 gaseous dimers and adducts, 0.31 eV (33%) for 9 gas reactions that each exchange two to four F for Cl (half of it from InF₃ alone) and 0.33 eV (35%) for 4 reactions that form gaseous acetylacetonates. In the first two groups its values mostly lie above the enthalpies. On r²SCAN+rVV10's structures the four shares were 4, 8, 50 and 52% in HSE06-D3(BJ); 11, 10, 39 and 46% in rev-vdW-DF2; 43, 42, 41 and 53% in RPBE; 4, 5, 35 and 24% in ωB97M-V.", "Energies are electronic ones, extrapolated to no smearing, with no zero-point, thermal or entropy terms and no spin–orbit coupling. They hold for this slab and coverage, and the slab's size wasn't varied for this case.", "These are differences between minima. No barrier was calculated, nor any decomposition of the ligands, and each gas is the one written molecule, though some would condense or form larger ones."], "values": [{"quantity": "energy to take up the last ligand from its acid", "definition": "[the starting surface] + CH₄ → [the surface with 1 CH₃ on its Ni atom and 1 Cl fewer] + HCl", "eV": {"r²SCAN+rVV10": 2.54, "HSE06-D3(BJ)": 2.54, "rev-vdW-DF2": 2.16}}, {"quantity": "energy for the atom to leave with its ligands", "definition": "[the surface with 1 CH₃ on its Ni atom and 1 Cl fewer] → [the surface without its Ni atom and 2 Cl] + NiCl(CH₃)", "eV": {"r²SCAN+rVV10": 2.75, "HSE06-D3(BJ)": 2.56, "rev-vdW-DF2": 2.43, "RPBE": 0.82}, "agreement": "The 3 methods with dispersion agree on the sign, and span 0.32 eV, or 12% of r²SCAN+rVV10's value. RPBE, without dispersion, has the same sign as r²SCAN+rVV10."}, {"quantity": "energy for the atom to leave as its plain halide", "definition": "[the starting surface] → [the surface without its Ni atom and 2 Cl] + NiCl₂", "eV": {"r²SCAN+rVV10": 3.42, "HSE06-D3(BJ)": 3.31, "rev-vdW-DF2": 2.75, "RPBE": 1.39, "ωB97M-V": 3.47}, "agreement": "The 4 methods with dispersion agree on the sign, and span 0.72 eV, or 21% of r²SCAN+rVV10's value. RPBE, without dispersion, has the same sign as r²SCAN+rVV10."}, {"quantity": "energy of the whole removal from this site", "definition": "[the starting surface] + CH₄ → [the surface without its Ni atom and 2 Cl] + NiCl(CH₃) + HCl", "eV": {"r²SCAN+rVV10": 5.29, "HSE06-D3(BJ)": 5.1, "rev-vdW-DF2": 4.59, "RPBE": 3.19, "ωB97M-V": 5.25}, "agreement": "The 4 methods with dispersion agree on the sign, and span 0.70 eV, or 13% of r²SCAN+rVV10's value. RPBE, without dispersion, has the same sign as r²SCAN+rVV10."}, {"quantity": "energy of the whole removal from the bulk crystal", "definition": "[one Ni atom's share of the bulk crystal] + CH₄ → NiCl(CH₃) + HCl", "eV": {"r²SCAN+rVV10": 4.48, "HSE06-D3(BJ)": 4.36, "rev-vdW-DF2": 3.87, "RPBE": 2.69, "ωB97M-V": 4.4}, "agreement": "The 4 methods with dispersion agree on the sign, and span 0.61 eV, or 14% of r²SCAN+rVV10's value. RPBE, without dispersion, has the same sign as r²SCAN+rVV10."}], "notes": ["For the surface with 1 CH₃ on its Ni atom and 1 Cl fewer, a form whose total moment is 2 μB smaller lies only 0.20 eV higher in r²SCAN+rVV10. The other methods didn't calculate it.", "In RPBE and rev-vdW-DF2 a slab has next to no gap where r²SCAN+rVV10 gives it one, so those values are less sure.", "HSE06-D3(BJ)'s values are less sure, since the program warned of the surface with 1 CH₃ on its Ni atom and 1 Cl fewer (dispersion reference change).", "D3's coefficients for Ni switch near these structures, by a step of about 0.05 eV for each such atom, so HSE06-D3(BJ)'s values, and any that build on them, are less sure."], "states": {"about": "All of these are r²SCAN+rVV10's, unless a key names another method. An atom's number is its place in the cell, and a bonded neighbour is any atom within about 1.3 times the sum of the covalent radii. Atoms' moments are Hirshfeld's. A slab's gap and edges are those of the whole thin slab at its k-points, surface states and underside included, so they aren't the material's own. Where a molecule has no bound empty level, its LUMO is a state of its box. The dipole is the whole cell's, and is positive where its positive end is on top. Numbers differ from state to state. Positions are those of the reacting atom, its ligands and their bonded neighbours, or of the atoms around a vacancy, with the vacuum along +z.", "each": [{"state": "the starting surface", "formula": "Ni₂₄Cl₄₈", "bonded_neighbours_Å": {"Ni23": "Cl61 2.30, Cl66 2.30, Cl48 2.32, Cl58 2.41, Cl57 2.41"}, "bonds_that_tie_it_to_the_surface_Å": {"Ni23": [2.3, 2.3, 2.32, 2.41, 2.41]}, "bader_charges_e": {"Ni23": 1.11}, "moments_muB": {"cell": 48.0, "Ni23": 1.62, "sizes on the other Ni": "1.59 to 1.62"}, "gap_eV": {"r²SCAN+rVV10": 1.77, "HSE06-D3(BJ)": 3.66}, "band_edges_from_the_vacuum_eV": {"r²SCAN+rVV10": {"highest_filled": -6.74, "lowest_empty": -4.97}, "HSE06-D3(BJ)": {"highest_filled": -7.54, "lowest_empty": -3.88}}, "dipole_e_Å": 0.0, "positions_Å": "Ni23 9.66 1.98 13.49; Cl48 9.74 2.10 11.17; Cl57 9.17 4.34 13.56; Cl58 12.03 2.41 13.56; Cl61 10.26 -0.20 13.86; Cl66 7.41 1.73 13.87"}, {"state": "the surface with 1 CH₃ on its Ni atom and 1 Cl fewer", "formula": "Ni₂₄CH₃Cl₄₇", "other_starts_relaxed_by_dft_lie_higher_by_eV": [0.0, 0.0, 0.2, 0.2, 0.33, 0.46, 0.58], "bonds_that_tie_it_to_the_surface_Å": {"Ni23": [2.34, 2.46, 2.55]}, "ligands'_bonds_to_metal_atoms_Å": ["CH₃: C72–Ni23 1.98"], "rise_from_its_starting_place_Å": 0.06, "bader_charges_e": {"Ni23": 1.01, "C72": -0.32, "sum over the ligands": -0.39}, "moments_muB": {"cell": 48.0, "Ni23": 1.63, "sizes on the other Ni": "1.59 to 1.62"}, "gap_eV": {"r²SCAN+rVV10": 0.55, "HSE06-D3(BJ)": 2.32}, "band_edges_from_the_vacuum_eV": {"r²SCAN+rVV10": {"highest_filled": -5.63, "lowest_empty": -5.08}, "HSE06-D3(BJ)": {"highest_filled": -6.35, "lowest_empty": -4.02}}, "dipole_e_Å": 0.08, "positions_Å": "Ni23 9.60 1.91 13.54; Cl48 9.74 2.08 11.19; Cl57 9.13 4.32 13.56; Cl58 12.10 2.39 13.54; Cl65 7.28 1.72 13.87; C72 10.19 0.07 13.96; H73 10.74 -0.32 13.06; H74 10.82 0.07 14.87; H75 9.45 -0.72 14.12"}, {"state": "CH₄", "formula": "CH₄", "bonded_neighbours_Å": {"H1": "C2 1.09"}, "bader_charges_e": {"H1": -0.01, "C2": 0.02}}, {"state": "HCl", "formula": "HCl", "bonded_neighbours_Å": {"H1": "Cl2 1.28"}, "bader_charges_e": {"H1": 0.29, "Cl2": -0.29}}, {"state": "the surface without its Ni atom and 2 Cl", "formula": "Ni₂₃Cl₄₆", "other_starts_relaxed_by_dft_lie_higher_by_eV": [0.0, 1.11], "bonded_neighbours_Å": {"Cl47": "Ni19 2.32, Ni16 2.32", "Cl57": "Ni23 2.20, Ni19 2.41", "Cl56": "Ni22 2.20, Ni16 2.41", "Ni23": "Cl57 2.20, Cl59 2.24, Cl60 2.29, Cl58 2.30", "Ni22": "Cl56 2.20, Cl63 2.24, Cl54 2.29, Cl45 2.29", "Cl59": "Ni23 2.24, Ni17 2.34", "Ni17": "Cl61 2.29, Cl33 2.32, Cl59 2.34, Cl48 2.39, Cl60 2.41"}, "moments_muB": {"cell": 46.0, "sizes on the other Ni": "1.59 to 1.64"}, "gap_eV": {"r²SCAN+rVV10": 1.41, "HSE06-D3(BJ)": 3.27}, "dipole_e_Å": 0.2, "positions_Å": "Ni17 15.47 -1.84 13.50; Ni21 15.00 0.59 11.11; Ni22 6.77 4.25 13.47; Ni23 12.85 0.17 13.47; Cl47 9.73 2.09 11.12; Cl56 8.97 4.28 13.61; Cl57 12.05 2.21 13.61; Cl59 13.18 -2.00 13.97"}, {"state": "NiCl(CH₃)", "formula": "NiCH₃Cl", "other_starts_relaxed_by_dft_lie_higher_by_eV": [0.48], "bonded_neighbours_Å": {"Ni1": "C3 1.90, Cl2 2.07"}, "bader_charges_e": {"Ni1": 0.86, "Cl2": -0.55, "C3": -0.33}, "moments_muB": {"molecule": 2.0, "Ni1": 1.68, "Cl2": 0.2}, "homo_lumo_gap_eV": {"r²SCAN+rVV10": 1.8, "HSE06-D3(BJ)": 3.52}, "positions_Å": "Ni1 8.05 8.17 8.49; Cl2 8.02 10.02 9.43; C3 8.04 7.16 6.88; H4 7.17 6.50 6.89; H5 8.01 7.79 5.99; H6 8.95 6.55 6.86"}, {"state": "NiCl₂", "formula": "NiCl₂", "bonded_neighbours_Å": {"Ni1": "Cl3 2.04, Cl2 2.04"}, "bader_charges_e": {"Ni1": 0.99, "Cl3": -0.49}, "moments_muB": {"molecule": 2.0, "Ni1": 1.55, "Cl2": 0.22, "Cl3": 0.22}}]}, "run_times": ["r²SCAN+rVV10 relaxation in our DFT code, with the learned potential PET-MAD choosing the steps, 15 runs (69 to 75 atoms): 149 to 712 s each on 16 vCPUs (AMD EPYC, Intel Xeon).", "r²SCAN+rVV10 single point in our DFT code, with a search for lower electronic states, 15 runs (69 to 75 atoms): 85 to 426 s each on 16 vCPUs (AMD EPYC, Intel Xeon).", "search for low forms with the learned potential PET-MAD and D3(BJ), 4 runs (69 to 75 atoms): 482 to 751 s each on 16 vCPUs (AMD EPYC, Intel Xeon).", "search for low forms with the learned potential PET-MAD and D3(BJ), 3 runs (69 to 72 atoms): 618 to 865 s each on 32 vCPUs (AMD EPYC, Intel Xeon).", "rev-vdW-DF2 single point in our DFT code, with a search for lower electronic states, 4 runs (69 to 75 atoms): 80 to 119 s each on 16 vCPUs (AMD EPYC).", "RPBE single point in our DFT code, with a search for lower electronic states, 4 runs (69 to 75 atoms): 42 to 158 s each on 16 vCPUs (AMD EPYC).", "HSE06-D3(BJ) single point in our DFT code, with a search for lower electronic states, 4 runs (69 to 75 atoms): 21 to 27 s each on one H200.", "ωB97M-V single point in our DFT code, with a search for lower electronic states, 3 runs (69 to 72 atoms): 49 to 63 s each on one H200.", "anneals by molecular dynamics, and relaxations with a learned potential, and not DFT, 3 runs (69 to 75 atoms): 56 to 121 s each on one shared H100.", "search for a molecule's low forms with the learned potential OrbMol-v2, 4 runs (2 to 6 atoms): 9 to 18 s each on 8 vCPUs (AMD EPYC, Intel Xeon).", "r²SCAN+rVV10 relaxation of a molecule in our DFT code, with the learned potential OrbMol-v2 choosing the steps, 5 runs (2 to 6 atoms): 12 to 432 s each on 16 vCPUs (AMD EPYC).", "r²SCAN+rVV10 single point of a molecule in our DFT code, with a search for lower electronic states, 5 runs (2 to 6 atoms): 34 to 368 s each on 8 vCPUs (AMD EPYC).", "rev-vdW-DF2 single point of a molecule in our DFT code, with a search for lower electronic states, 4 runs (2 to 6 atoms): 21 to 111 s each on 8 vCPUs (AMD EPYC).", "RPBE single point of a molecule in our DFT code, with a search for lower electronic states, 4 runs (2 to 6 atoms): 9 to 54 s each on 8 vCPUs (AMD EPYC).", "HSE06-D3(BJ) single point of a molecule in our DFT code, with a search for lower electronic states, 2 runs (2 to 5 atoms): 17 to 21 s each on 8 vCPUs (AMD EPYC).", "ωB97M-V single point of a molecule in our DFT code, with a search for lower electronic states, 2 runs (2 to 5 atoms): 60 to 72 s each on 8 vCPUs (AMD EPYC).", "HSE06-D3(BJ) single point of a molecule in our DFT code, with a search for lower electronic states, 2 runs (3 to 6 atoms): 13 to 22 s each on one H200.", "ωB97M-V single point of a molecule in our DFT code, with a search for lower electronic states, 2 runs (3 to 6 atoms): 22 to 36 s each on one H200.", "r²SCAN+rVV10 single point of the bulk crystal in our DFT code, with a search for lower electronic states (3 atoms): 4 s on 16 vCPUs (AMD EPYC).", "rev-vdW-DF2 single point of the bulk crystal in our DFT code, with a search for lower electronic states (3 atoms): 5 s on 16 vCPUs (AMD EPYC).", "RPBE single point of the bulk crystal in our DFT code, with a search for lower electronic states (3 atoms): 4 s on 16 vCPUs (AMD EPYC).", "HSE06-D3(BJ) single point of the bulk crystal in our DFT code, with a search for lower electronic states (3 atoms): 46 s on 16 vCPUs (AMD EPYC).", "ωB97M-V single point of the bulk crystal in our DFT code, with a search for lower electronic states (3 atoms): 14 s on one H200."]}